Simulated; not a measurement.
{"formula": "CaTiSe3", "space_group": "P6_3/mmc", "property": "band gap", "method": {"name": "HSE06, without phonons or spin–orbit coupling", "program": "dft", "known_error": "In our tests HSE06 closed several narrow gaps, of up to 0.3 eV, and an optical one of 0.75 eV. A zero can also be false where the real crystal has a lower symmetry."}, "notes": ["The calculation keeps the crystal's symmetry, so it could miss a gap that needs orbitals or charges to order, or atoms to pair."], "structure": {"cell": {"a": 6.81, "c": 5.896}, "sites": [["Ca", "2c", "1/3", "2/3", 0.25], ["Ti", "2a", 0, 0, 0], ["Se", "6h", 0.8253, 0.6506, 0.25]], "relaxed_in": "r²SCAN+rVV10", "starting_structure": "a guess, made by putting other elements into another crystal's structure, and relaxing or resizing it with learned potentials"}, "values": {"band_gap_eV": 0.0}, "ground_state": {"method": "r²SCAN+rVV10", "program": "dft", "energy_above_hull_meV_per_atom": 290, "band_gap_eV": 0.0, "magnetic_order": "none"}, "run_times": {"this_property": ["HSE06 single point with band energies (10 atoms, 80 k-points, bands at 9 k-points): 38 s on 16 vCPUs (AMD EPYC).", "HSE06 single point (10 atoms, 80 k-points): 14 s on 16 vCPUs (AMD EPYC).", "Together these used 14 vCPU-minutes."]}}